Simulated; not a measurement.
{"formula": "Zn2InSbO6", "space_group": "R3", "property": "surface energy and band edges", "of": {"face": "(1 0 -1 1)", "terminations": ["O, with In at 0.47 Å beneath it as cut", "O, with Zn at 0.23 Å beneath it as cut"]}, "method": {"name": "r²SCAN on a slab", "program": "dft"}, "notes": ["The cut breaks 11.5 Zn–O (2.00 to 2.34 Å), 7.7 In–O (2.12 to 2.22 Å) and 3.8 Sb–O (2.01 Å) bonds per nm², for the two new faces together.", "The slab's two sides differ, so its energy and stress are their means, and any pair of numbers is in the order of the terminations.", "The slab is bare and stoichiometric. A learned potential (PET-OMat) chose its cut.", "The values leave out spin–orbit coupling.", "The remaining notes are on the crystal's structure and ground state.", "The gap of an oxide of Zn, Cd, In or tetravalent Sn in r²SCAN is often half the real one."], "caution": "Some of these results are doubtful; see the notes after them.", "structure": {"cell": {"a": 5.281, "c": 14.074}, "sites": [["Zn", "3a", 0, 0, 0], ["Zn", "3a", 0, 0, 0.4951], ["In", "3a", 0, 0, 0.218], ["Sb", "3a", 0, 0, 0.7113], ["O", "9b", 0.0022, 0.7089, 0.6197], ["O", "9b", 0.0271, 0.339, 0.7808]], "relaxed_in": "r²SCAN", "starting_structure": "a calculated one, made by putting other elements into a structure from the Materials Project or the Crystallography Open Database and relaxing it with the learned potential PET-OMat", "slab": {"atoms": 50, "thickness_A": 21.7, "surface_cell": {"a": 5.28, "b": 5.6, "gamma": 118.2}}}, "values": {"mean_surface_energy_J_per_m2": null, "ionisation_energy_eV": null, "electron_affinity_eV": null}, "ground_state": {"method": "r²SCAN", "program": "dft", "energy_above_hull_meV_per_atom": 13, "magnetic_order": "none"}, "notes_on_the_results": {"notes": ["As cut, the slab has an electric field inside, from a polar cut or from charge that passes between its sides, and it wasn't relaxed. Another termination of this face needn't have one. Such a field tilts a slab's levels, and makes its energy depend on its thickness. So its figures are unreliable, and none is given as a value."], "on_the_method": {"known_error": "None applies, since it gives no value."}}, "run_times": {"this_property": ["The learned potential PET-OMat, first guess at the structure, which DFT may not use (10 atoms): 8 s on 4 vCPUs (AMD EPYC).", "The learned potential PET-OMat, screening and relaxations of candidate slabs, 5 runs (at most 128 atoms): from 1.9 min (1 face) to 7.7 min (14 faces) on 16 vCPUs (AMD EPYC), summing to 17 min.", "r²SCAN single point, 26 runs: from 11 s (20 atoms, 72 k-points) to 6.5 min (100 atoms, 60 k-points, cell with vacuum) on 16 vCPUs (AMD EPYC), summing to 42 min.", "r²SCAN single point, 6 runs: from 15 s (10 atoms, 96 k-points) to 31 s (40 atoms, 6 k-points, cell with vacuum) on 4 vCPUs (AMD EPYC), summing to 1.9 min.", "r²SCAN single point, 5 runs: from 9 s (10 atoms, 120 k-points) to 2.5 min (80 atoms, 12 k-points, cell with vacuum) on 4 vCPUs, summing to 5.0 min.", "r²SCAN relaxation in a fixed cell, 5 runs (cell with vacuum): from 28 s (60 atoms, 6 k-points, 5 steps) to 3.3 min (100 atoms, 28 k-points, 4 steps) on 16 vCPUs (AMD EPYC), summing to 9.4 min.", "HSE06 single point with band energies (10 atoms, 98 k-points, bands at 2 k-points): 29 s on 16 vCPUs (AMD EPYC).", "r²SCAN single point with band energies, 2 runs (10 atoms, bands at 1 k-point): 8 s (98 k-points) and 8 s (4×4×4 k-mesh) on 4 vCPUs (AMD EPYC).", "r²SCAN single point with band energies, 2 runs (12 k-points, cell with vacuum): 76 s (60 atoms, bands at 29 k-points) and 3.1 min (120 atoms, bands at 17 k-points) on 16 vCPUs (AMD EPYC).", "HSE06 single point, 3 runs (cell with vacuum): from 50 s (40 atoms, 6 k-points) to 4.8 min (80 atoms, 6 k-points) on 16 vCPUs (AMD EPYC), summing to 9.6 min.", "r²SCAN relaxation in a fixed cell (80 atoms, 6 k-points, cell with vacuum, 5 steps): 5 s on one H100 GPU.", "r²SCAN relaxation in a fixed cell (40 atoms, 9 k-points, cell with vacuum, 5 steps): 75 s on 4 vCPUs (AMD EPYC).", "Together these used 23 vCPU-hours and 5 s of an H100.", "These runs were for 7 cuts of its faces together."]}}